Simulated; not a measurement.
{"formula": "NdP", "space_group": "Fm-3m", "property": "Bader charges", "method": {"name": "r²SCAN, with Bader's analysis of the density", "program": "our DFT code", "known_error": "In our tests on ten compounds of lanthanides with 4f in the core, our DFT code's charge on the lanthanide was 0.03 to 0.08 e higher than VASP's, and no other element's differed by more."}, "notes": ["A Bader charge is not an oxidation state: in a salt it's usually smaller, and in an alloy it also counts how the atoms share the space.", "Our own script averages the atoms' charges, and gives any maximum of the density on a bond between two like atoms of a non-metal or metalloid to those atoms.", "Electrons between the atoms, as in an electride, count as an atom's unless the density has a maximum there.", "The remaining notes are on the crystal's structure and ground state.", "Nd is calculated as trivalent, with its 4f electrons held in the core, so their moment and levels are left out. Its PAW file is pslibrary's, regenerated with an added f projector that was set by agreement with VASP."], "structure": {"cell": {"a": 5.907}, "sites": [["Nd", "4a", 0, 0, 0], ["P", "4b", 0.5, 0.5, 0.5]], "relaxed_in": "r²SCAN", "starting_structure": "a measured one from the Crystallography Open Database"}, "values": {"mean_charges_e": {"Nd": 1.73, "P": -1.73}, "mean_basin_volumes_Å3": {"Nd": 20.0, "P": 31.6}}, "ground_state": {"method": "r²SCAN", "program": "our DFT code", "energy_above_hull_meV_per_atom": 0, "magnetic_order_without_4f_moments": "none"}, "run_times": {"this_property": ["Our DFT code, r²SCAN single point with Bader charges (2 atoms, 16×16×16 k-mesh): 5 s on 4 vCPUs (AMD EPYC)."]}}